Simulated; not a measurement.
{"formula": "TlGaO2", "space_group": "Ima2", "property": "relaxed structure and formation energy", "method": {"name": "r²SCAN", "program": "our DFT code", "known_error": "On oxides and halides in our tests, it missed measured formation enthalpies by 0.07 eV per atom and volumes by 1% on average. Its competing phases and elements may have used any of our builds. Put on one zero, their energies agreed within 0.13 meV per atom in nine of ten, but about one magnetic run in fifty ended in another state."}, "notes": ["A learned potential took the relaxation's first steps, and DFT finished it. No distortion of lower symmetry was looked for, except any that an order of spins or orbitals brings, so the crystal may be unstable against one.", "The values with spin–orbit coupling rest on a further run, with no atom moved. All the others leave it out. In our tests on six compounds, our DFT code and VASP differed by 0.01 eV per atom on average in the coupling's effect on the formation energy.", "The hull is built from a list of measured and predicted phases of these elements, in the same method. Most of those were relaxed by a learned potential and then loosely by DFT, which in a few left the potential's cell as it was.", "Without spin–orbit coupling, which lowers free atoms of Tl, Pb, Bi and Po, the cohesive energy is too high.", "A label such as O1 counts that element's sites, in the structure's order.", "The formation energy is relative to hcp Tl, α-Ga and O₂ molecules.", "The gap in r²SCAN is typically 20 to 30% too narrow, by our tests.", "With spin–orbit coupling a gap in r²SCAN is usually too narrow, so it needn't be nearer the real one than the gap without."], "structure": {"cell": {"a": 5.782, "b": 8.067, "c": 5.386}, "sites": [["Tl", "4b", 0.25, 0.1263, 0], ["Ga", "4b", 0.25, 0.6267, 0.0222], ["O", "4a", 0, 0, 0.6264], ["O", "4b", 0.25, 0.6714, 0.6872]], "relaxed_in": "r²SCAN", "before_relaxation": {"source": "a calculated one from the Open Quantum Materials Database", "space_group": "Ima2", "cell": {"a": 5.792, "b": 8.065, "c": 5.405}, "sites": [["Tl", "4b", 0.25, 0.1291, 0], ["Ga", "4b", 0.25, 0.6269, 0.0213], ["O", "4a", 0, 0, 0.6303], ["O", "4b", 0.25, 0.6686, 0.6837]]}}, "values": {"formation_energy_eV_per_atom": -1.57, "energy_above_hull_meV_per_atom": 0, "cohesive_energy_eV_per_atom": 4.22, "band_gap_eV": 2.76, "gap_is_direct": false, "least_direct_gap_eV": 2.87, "density_g_per_cm3": 8.09, "volume_Å3_per_atom": 15.7, "magnetic_order": "none", "formation_energy_with_spin_orbit_eV_per_atom": -1.532, "band_gap_with_spin_orbit_eV": 2.55, "least_direct_gap_with_spin_orbit_eV": 2.67, "dimensions_of_bonding": 3, "is_polar": true, "nearest_neighbours_Å": {"Ga–O": 1.84, "Tl–O": 2.6}, "neighbours": {"Tl": "5 O (1 at 2.60, 2 at 2.68 and 2 at 3.08 Å), 1 Ga at 3.28 Å and 2 Tl at 3.35 Å [2 more O at 3.41 Å]", "Ga": "4 O (1 at 1.84 and 3 at 1.86 Å) [GaO₄ tetrahedron, angles 102 to 114°]", "O1": "2 Ga at 1.86 Å (145° apart) and 2 Tl at 2.68 Å", "O2": "2 Ga at 1.84 and 1.86 Å (130° apart) and 3 Tl (1 at 2.60 and 2 at 3.08 Å)"}, "shortest_distances_of_other_pairs_Å": {"Ga–Ga": 3.35}, "lowest_mixture_of_other_formulas": [{"formula": "Ga2O3", "space_group": "C2/m", "share_of_atoms": 0.625, "formation_energy_eV_per_atom": -2.087, "structure_is_from": "the Materials Project"}, {"formula": "Tl2O", "space_group": "R-3m", "share_of_atoms": 0.375, "formation_energy_eV_per_atom": -0.664, "structure_is_from": "the Materials Project"}], "energy_above_that_mixture_meV_per_atom": -17}, "notes_on_the_results": {"notes": ["Through its 5 O, Tl shares faces with 2 Tl, an edge with 1 Ga, and corners with 2 Tl (Tl–O–Tl 139°) and 8 Ga. Through its 4 O, Ga shares an edge with 1 Tl, and corners with 8 Tl and 4 Ga (Ga–O–Ga 130 to 145°).", "Learned potentials relaxed some other structures of this formula and put them higher, and DFT didn't calculate them. The nearest is in space group Fd-3m, and is estimated to lie about 165 meV per atom higher.", "The relaxed crystal is itself among the listed phases, one from OQMD.", "No moments survive from a start with parallel spins.", "The band gap is indirect, from a point near k = (0.5, 0, 0) to a point near k = (0.5, 0.5, 0.17). The least direct gap lies at a point near k = (0.5, 0.5, 0.17). Here k is in the reciprocal axes of the conventional cell."]}, "run_times": {"relaxation_and_ground_state": ["The learned potential PET-MAD, first guess at the structure, which DFT may not use (8 atoms): 9 s on 4 vCPUs (Intel Xeon).", "Our DFT code, r²SCAN single point, 2 runs (8 atoms): 8 s (72 k-points, spin-polarised) and 9 s (48 k-points) on 4 vCPUs.", "Our DFT code, r²SCAN relaxation, 2 runs (8 atoms): 12 s (72 k-points, 6 steps) and 16 s (300 k-points, 2 steps) on 4 vCPUs (Intel Xeon 6975P-C).", "Our DFT code, r²SCAN single point with band energies, 2 runs (8 atoms, 72 k-points): 10 s (bands at 97 k-points) and 11 s (bands at 45 k-points) on 4 vCPUs.", "Our DFT code, r²SCAN+SOC single point with band energies, 2 runs (8 atoms, 48 k-points): 18 s (with a search for the band edges over many further k-points) and 23 s (bands at 12 k-points) on 4 vCPUs.", "Together these used 7.7 vCPU-minutes."]}}